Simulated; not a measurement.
{"formula": "RbMgSbS3", "space_group": "P2_1/m", "property": "Bader charges", "method": {"name": "r²SCAN+rVV10, with Bader's analysis of the density", "program": "our DFT code", "known_error": "In our tests on over 100 crystals, our DFT code's and VASP's mean charges of an element differed by 0.01 e in the median, and by about 0.3 e at most, in perchlorates, where our DFT code's match a calculation with all the electrons."}, "notes": ["Sites are numbered by element in the order of the structure's list, and are given only where an element's atoms differ by 0.05 e or more.", "A Bader charge is not an oxidation state: in a salt it's usually smaller, and in an alloy it also counts how the atoms share the space.", "Our own script averages the atoms' charges, and gives any maximum of the density on a bond between two like atoms of a non-metal or metalloid to those atoms.", "The values leave out spin–orbit coupling.", "The remaining notes are on the crystal's structure and ground state.", "The gap in r²SCAN+rVV10 is typically 20 to 30% too narrow, by our tests."], "structure": {"cell": {"a": 9.208, "b": 4.039, "c": 9.681, "beta": 102.3}, "sites": [["Rb", "2e", 0.1678, 0.25, 0.2091], ["Mg", "2e", 0.1016, 0.25, 0.5971], ["Sb", "2e", 0.644, 0.25, 0.1386], ["S", "2e", 0.1575, 0.25, 0.8578], ["S", "2e", 0.5799, 0.25, 0.8812], ["S", "2e", 0.8273, 0.25, 0.5097]], "relaxed_in": "r²SCAN+rVV10", "starting_structure": "a calculated one from the Alexandria database"}, "values": {"mean_charges_e": {"Rb": 0.83, "Mg": 1.66, "Sb": 1.27, "S": -1.25}, "charges_of_unlike_sites_e": {"S1": -1.18, "S2": -0.95, "S3": -1.63}, "mean_basin_volumes_Å3": {"Rb": 28.0, "Mg": 6.2, "Sb": 23.3, "S": 34.9}}, "ground_state": {"method": "r²SCAN+rVV10", "program": "our DFT code", "energy_above_hull_meV_per_atom": 84, "magnetic_order": "none"}, "notes_on_the_results": {"notes": ["The basins leave out 8% of the cell, where the density is under 0.001 electrons per bohr³."]}, "run_times": {"this_property": ["Our DFT code, r²SCAN+rVV10 single point with Bader charges (12 atoms, 120 k-points): 16 s on 16 vCPUs (Intel Xeon)."]}}